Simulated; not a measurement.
{"formula": "Y3CoAl", "space_group": "C2/m", "property": "altermagnetism and spin splitting", "method": {"name": "r²SCAN", "program": "dft", "known_error": "Its classing of a given order agreed with a second analysis for all 137 antiferromagnets in our tests, so it is as sure as the calculated order and structure."}, "notes": ["The remaining notes are on the crystal's structure and ground state.", "r²SCAN puts the magnetic metals Cr, Fe and Co too low in energy beside many of their compounds, so one that has been made can seem unstable, most of all where that element is among its competing phases.", "r²SCAN can give a metal moments that are too large, or that the real one lacks, and can choose the wrong order."], "structure": {"cell": {"a": 10.072, "b": 6.352, "c": 8.623, "beta": 115.81}, "sites": [["Y", "4i", 0.0199, 0, 0.2276], ["Y", "4i", 0.2986, 0, 0.6702], ["Y", "4i", 0.3147, 0, 0.1333], ["Co", "4g", 0, 0.32, 0], ["Al", "4h", 0, 0.2944, 0.5]], "relaxed_in": "r²SCAN", "starting_structure": "a calculated one from the Alexandria database"}, "values": {"is_altermagnet": false, "largest_spin_moment_within_a_sphere_μB": 1.14}, "ground_state": {"method": "r²SCAN", "program": "dft", "energy_above_hull_meV_per_atom": 90, "magnetic_order": "antiferromagnetic"}, "notes_on_the_results": {"notes": ["In the calculated order, spins are parallel out to 7.43 Å, and opposed in all of the Co–Co pairs at 7.92 Å and in all at 8.48 Å. The real crystal's pattern can be another.", "It isn't an altermagnet, since a translation takes one spin's atoms to the other's, which makes the two spins' bands the same at every k-point. None of the orders that were searched is one."]}}